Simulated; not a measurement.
{"formula": "ZnCO3", "space_group": "R-3c", "property": "the elastic constants, and the bulk, shear and Young's moduli, in a hybrid", "method": {"name": "small strains in a hybrid, starting from the crystal as relaxed in B3LYP", "program": "dft", "run_in": "B3LYP", "as_run": ["The DFT code strained the relaxed crystal in B3LYP. Its stresses are corrected for a coarse k-mesh by runs of r²SCAN."], "by_quantity": ["bulk modulus: B3LYP, Hill's mean"], "in_general": "The crystal is strained slightly along each independent direction, in the hybrid that relaxed it and its own magnetic order. Each cell's atoms are relaxed on a coarse k-mesh, and r²SCAN's change of stress on a fine one corrects for that, except in a magnetic or correlated insulator, or where a strain nearly closes r²SCAN's gap. The moduli are Hill's means at 0 K. The DFT code relaxes the crystal and each strained cell's atoms, and gives the stresses. Our own scripts combine them and fit the constants."}, "notes": ["The DFT code strained the relaxed crystal in B3LYP. Its stresses are corrected for a coarse k-mesh by runs of r²SCAN."], "structure": {"cell": {"a": 4.694, "c": 15.278}, "sites": [["Zn", "6b", 0, 0, 0], ["C", "6a", 0, 0, 0.25], ["O", "18e", 0.2734, 0, 0.25]], "relaxed_in": "B3LYP", "starting_structure": "a measured one from the Crystallography Open Database"}, "values": {"bulk_modulus_in_GPa": 121, "shear_modulus_in_GPa": 50, "Young's_modulus_in_GPa": 133}, "notes_on_the_results": {"notes": ["Elastic constants in GPa (atoms relaxed under strains of about 1%, x along a and y in the plane of a and b): C₁₁ = 237, C₁₂ = 111, C₁₃ = 70.4, C₃₃ = 152, C₄₄ = 37.3, C₁₄ = 1.6.", "A polycrystal, by Hill's mean: bulk modulus 121 GPa, shear modulus 50.4 GPa, Young's modulus 133 GPa, Poisson's ratio 0.32.", "Held at the hybrid's lattice and not its own, and with its atoms relaxed, r²SCAN gives a bulk modulus of 112 GPa and a shear modulus of 48.9 GPa."]}, "run_times": {"this_calculation": ["r²SCAN relaxation in a fixed cell for the elastic constants (10 atoms, 200 k-points, 3 steps): 6 s on 4 vCPUs (AMD EPYC).", "r²SCAN relaxation in a fixed cell for the elastic constants, 4 runs (10 atoms, 200 k-points, 5 steps): 5 to 7 s each on 16 vCPUs (AMD EPYC), summing to 22 s.", "B3LYP relaxation in a fixed cell for the elastic constants, 4 runs (10 atoms, 36 k-points, 2 steps): 5 to 12 s each on 16 vCPUs, summing to 32 s.", "r²SCAN single point for the elastic constants, 8 runs (10 atoms): from 3 s (36 k-points) to 5 s (200 k-points) on 4 vCPUs (AMD EPYC), summing to 29 s.", "Together these used 17 vCPU-minutes."]}}